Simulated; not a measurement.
{"formula": "LaNiPtGa2", "space_group": "P4/nmm", "property": "electric field gradients and quadrupole couplings", "method": {"name": "r²SCAN", "program": "our DFT code", "known_error": "These runs use's own PAW data, which differ from the ground state's."}, "notes": ["The gradients are for atoms at rest. Vzz is the tensor's principal value of largest size. A coupling is the size of eQVzz/h, for the isotope's tabulated quadrupole moment Q (Stone, IAEA, INDC(NDS)-0833, 2021). A site's number counts its element's sites in the structure's order.", "Spin–orbit coupling is left out, which can move the gradients at and beside Pt. In our tests it moved some heavy elements' by next to nothing, and Bi's in Bi₂Se₃ by over half.", "We haven't compared a gradient at Pt with measurement, so the known error doesn't cover it."], "caution": "Some of these results are doubtful; see the notes after them.", "structure": {"origin_choice": 2, "cell": {"a": 4.348, "c": 9.801}, "sites": [["La", "2c", 0.25, 0.25, 0.2393], ["Ni", "2a", 0.75, 0.25, 0], ["Pt", "2c", 0.25, 0.25, 0.6375], ["Ga", "2b", 0.75, 0.25, 0.5], ["Ga", "2c", 0.25, 0.25, 0.8949]], "relaxed_in": "r²SCAN", "starting_structure": "a calculated one from the Open Quantum Materials Database"}, "values": {"sites": {"La": {"Vzz_1e21_V_per_m2": 4.15, "asymmetry": 0.0, "isotope": "139La", "quadrupole_coupling_size_MHz": 20.7, "highest_NQR_line_MHz": 4.43}, "Ni": {"Vzz_1e21_V_per_m2": 3.81, "asymmetry": 0.0, "isotope": "61Ni", "quadrupole_coupling_size_MHz": 14.9, "highest_NQR_line_MHz": 7.46}, "Pt": {"Vzz_1e21_V_per_m2": -2.64, "asymmetry": 0.0, "Vzz_axis": "along c (towards a neighbouring Ga)"}, "Ga1": {"Vzz_1e21_V_per_m2": -1.73, "asymmetry": 0.0, "isotope": "69Ga", "quadrupole_coupling_size_MHz": 7.14, "highest_NQR_line_MHz": 3.57}, "Ga2": {"Vzz_1e21_V_per_m2": -1.76, "asymmetry": 0.0, "isotope": "69Ga", "quadrupole_coupling_size_MHz": 7.29, "highest_NQR_line_MHz": 3.65}}}, "ground_state": {"method": "r²SCAN", "program": "our DFT code", "energy_above_hull_meV_per_atom": 8, "magnetic_order": "none"}, "notes_on_the_results": {"notes": ["By Löwdin's projections in our DFT code, Pt's d orbitals hold 8.98 electrons, and dxy + dx²−y² − (dxz + dyz)/2 − dz² is −0.02, with z along the axis of Vzz. These counts move charge from anions to cations, so they compare only between sites with like neighbours, and to about 0.03 electron. A positive imbalance makes Vzz more positive, but uneven p orbitals, which aren't counted, often outweigh it.", "The gradient at Pt is what is left of large parts that cancel.", "The gradient at Ni is less sure than the known error says. In our repeats of gradients over 0.3 × 10²¹ V/m² that passed our other checks, our DFT code's and VASP's sizes differed by over a quarter at 17 of 48 sites of Ni, against 4% of the sites of most other elements.", "At La, Ni, Ga1 and Ga2, a coarser mesh of k-points may change the gradient by up to a quarter, or by 0.04 × 10²¹ V/m² where it is small."]}, "run_times": {"this_property": ["Our DFT code, r²SCAN single point with electric field gradients (10 atoms, 2,250 k-points): 2.2 min on 4 vCPUs (Intel Xeon).", "Our DFT code, r²SCAN single point with electric field gradients on a coarser k-mesh as a check (10 atoms, 1,024 k-points): 62 s on 4 vCPUs (Intel Xeon).", "Our DFT code, r²SCAN single point (10 atoms, 486 k-points): 26 s on 4 vCPUs (AMD EPYC).", "Together these used 15 vCPU-minutes."]}}